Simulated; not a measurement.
{"formula": "La3AlO6", "space_group": "Cmc2_1", "property": "point defect", "of": {"defect": "interstitial Al"}, "method": {"name": "r²SCAN supercell at one k-point, searched from several starting structures in PBEsol, corrected for its size, and set against HSE06's band edges", "program": "VASP 6.6.1, with our DFT code for the band edges and the permittivity, and pydefect 0.10.1 for the correction", "known_error": "This sort of defect wasn't checked systematically, but donors' levels deeper than 0.1 eV were 0.4 eV from measured ones on average, and anion vacancies' 0.6 eV; formation energies were 0.5 eV off for Schottky and Frenkel pairs, nearly all in halides, and a like calculation of neutral oxygen vacancies was 0.8 eV off."}, "notes": ["Charges from +3 to +1 were calculated, in a supercell of 80 atoms whose images lie 10.9 Å apart. There, at one mean-value k-point, away from Γ, VASP relaxed eight defect structures with PBEsol, and then, with r²SCAN, the best at each charge that the defect held. A relaxation stops, often at its first step in the second functional, once it is predicted to gain under 4 meV more in the first or 8 meV in the second, and that gain is counted. One that runs out of steps may have up to 50 meV left. The size correction (after Kumagai and Oba) uses a static permittivity of 16.1 to 18.8 by axis.", "The remaining notes are on the crystal's structure and ground state.", "The gap in r²SCAN is typically 20 to 30% too narrow, by our tests."], "caution": "Some of these results are doubtful; see the notes after them.", "structure": {"cell": {"a": 9.367, "b": 11.782, "c": 5.637}, "sites": [["La", "4a", 0, 0.1062, 0], ["La", "8b", 0.1929, 0.3924, 0.0357], ["Al", "4a", 0, 0.307, 0.5763], ["O", "4a", 0, 0.2875, 0.2642], ["O", "4a", 0, 0.4487, 0.6876], ["O", "8b", 0.147, 0.2418, 0.726], ["O", "8b", 0.159, 0.0107, 0.2715]], "relaxed_in": "r²SCAN", "starting_structure": "a calculated one from the Materials Project"}, "values": {"host_band_gap_eV": 5.8, "stable_charges": [3, 1], "further_charges_may_be_stable": true, "transition_levels": [{"charges": "+3/+1", "above_valence_band_eV": 4.18, "below_conduction_band_eV": 1.62}], "formation_energy_with_fermi_level_at_valence_band_top_eV": {"+3": -8.27, "+2": -4.03, "+1": 0.1}, "formation_energy_with_fermi_level_in_mid_gap_eV": 0.43, "growth_for_these_energies": {"favours_the_defect": "most", "chemical_potentials_from_elements_at_0_K_eV": {"Al": -0.43}, "in_equilibrium_with": ["the phases into which the crystal would decompose, in its place", "solid La₂O₃ from the Materials Project", "solid LaAlO₃ from the Materials Project", "solid LaAl₂ from the Materials Project"]}, "opposite_growth": {"chemical_potentials_from_elements_at_0_K_eV": {"Al": -7.23}, "in_equilibrium_with": ["the phases into which the crystal would decompose, in its place", "O₂ gas at 1000 K and 1 bar", "solid La₂O₃ from the Materials Project", "solid LaAlO₃ from the Materials Project"], "adds_to_formation_energy_eV": 6.8}, "capture_of_a_carrier": {"charge_before": 1, "captures": "hole", "zero_phonon_line_eV": 4.13, "relaxation_energy_eV": 1.24, "mean_phonon_energy_meV": 63, "huang_rhys_factor": null, "classical_barrier_to_nonradiative_capture_eV": 1.69, "emission_peak_if_radiative_eV": 2.89, "emission_width_at_300_K_eV": 0.72}}, "ground_state": {"method": "r²SCAN", "program": "our DFT code", "energy_above_hull_meV_per_atom": 23, "magnetic_order": "none"}, "notes_on_the_results": {"notes": ["Aligned by the mean electrostatic potential, HSE06's valence-band top lies 0.68 eV below r²SCAN's, and its conduction-band bottom 0.38 eV above r²SCAN's, whose gap is 4.73 eV with the supercell's settings. Unless it is said below, a deep level stays put while those edges move, so its depth changes by that edge's shift.", "The level (+3/+1) takes more than one electron at once, but there the charge +2 lies 0.05 eV higher, so near that a negative U isn't shown. It isn't known whether the defect can turn negative.", "At a charge of +3, it has 4 O at 1.78 Å, and one La atom has moved 1.0 Å away from it. At a charge of +1, it has 3 O at 1.83 to 1.87 Å.", "These energies put the crystal 23 meV per atom above its competing phases of other formulas, which is within the functional's error, so it is taken as level with them, which narrows the chemical potentials' range or fixes them. From its element at 0 K, whatever else that would form, it costs 0.43 eV less.", "At a charge of +1 the defect can capture a hole from the valence-band top, which frees 4.13 eV. The atoms then move, by 6.2 amu^½ Å in mass-weighted distance, and give 1.24 eV to phonons, so the emission peaks at 2.89 eV. Of that relaxation, 0.38 eV is the correction for the cell's size, mostly for the ions' polarisation beyond it. The motion and its forces are only those within the cell. By the forces that set off that motion, the phonons' mean energy is 63 meV, and so the Huang–Rhys factor is 20. That makes the band 0.66 eV wide at half its height in the cold, and 0.72 eV at 300 K. The two states' parabolas cross 1.7 eV up, which is the classical barrier to capture without light. Any error in HSE06's gap passes into these energies. This capture is at the level (+2/+1), 4.13 eV above the valence-band top and 1.67 eV below the conduction-band bottom. That isn't among the levels above, since the state at a charge of +2 misses being stable by 0.05 eV where it comes nearest. In that state, with one unpaired electron and 69% of the atoms' spin on one Al, two La and one O, it has 4 O at 1.81 to 1.99 Å, and one La atom has moved 0.7 Å away from it. Stiff modes rule the phonons' mean energy, and far softer ones the atoms' motion, so that Huang–Rhys factor can't be trusted. The hole is taken from its band's edge, though by this method it first traps itself in this crystal, by at least 0.56 eV, which would lower the zero-phonon line by as much. In our tests in GaN, this method's emission peaks were 0.15 to 0.9 eV too low.", "Much of the conduction-band bottom lies on La, whose 4f levels r²SCAN misplaces, so the defect's levels are less sure than usual.", "These further numbers aren't settled. With a calculated band mass of 1.3 free-electron masses, a hydrogen-like model would bind the electron at a charge of 0 by roughly 0.06 eV.", "No charge more negative than +1 was calculated. The defect may rearrange again to take more carriers, so which of those are stable isn't known.", "These numbers aren't settled, and are only for information. With the Fermi level at the valence-band top, the formation energy came out at 5.84 eV or less at a charge of 0. A bound isn't a run's energy, but that of the next charge with a weakly bound carrier added.", "O₂ is taken as no richer than at 1000 K and 1 bar, and all else is at 0 K. With the Fermi level less than 2.76 eV above the valence-band top its energy is below zero, so it would form until it had pushed the Fermi level back.", "Each charge's spin was chosen at a k-point that splits degenerate levels, and in PBEsol unless another came close there, so a higher one may be the true one. Only its likeliest places were calculated, so a lower one may have been missed. Only the nearest neighbours are listed, so longer bonds may be left out. HSE06 often makes so wide a gap too narrow, by a few tenths of an eV or, in the widest, by over 2 eV, so levels may lie further from one edge or both than is given, and one just inside the true gap may be missed. The edges' error also passes into the formation energies of charged states, and of those with a shallow or localised carrier."]}, "run_times": {"this_property": ["Our DFT code, r²SCAN single point (20 atoms, 32 k-points): 15 s on 4 vCPUs (AMD EPYC).", "Our DFT code, HSE06 single point (20 atoms, 16 k-points): 80 s on 16 vCPUs (AMD EPYC).", "Our DFT code, r²SCAN single point with band energies (20 atoms, 54 k-points, bands at 4 k-points): 22 s on 4 vCPUs (AMD EPYC).", "Our DFT code, r²SCAN DFPT Γ-point phonons, permittivity and Born charges with their ground state (20 atoms, 32 k-points, further k-points of its own for the field's response): 48 s on 16 vCPUs (AMD EPYC).", "pydefect, finite-size charge corrections, 13 runs: 2 to 4 s each on 4 vCPUs, summing to 35 s.", "Its runs, timed or not, include those on the perfect crystal, and any on an element, but not those behind its hull of competing phases."]}}